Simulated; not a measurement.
{"formula": "ZrMoC2", "space_group": "R-3m", "property": "electric field gradients and quadrupole couplings", "method": {"name": "r²SCAN", "program": "dft", "known_error": "In our tests on 74 crystals, 83 quadrupole couplings of various elements lay typically 10% from the measured ones, and within 25% four times in five, though small ones can be far off."}, "notes": ["The gradients are for atoms at rest. Vzz is the tensor's principal value of largest size. A coupling is the size of eQVzz/h, for the isotope's tabulated quadrupole moment Q (Stone, IAEA, INDC(NDS)-0833, 2021)."], "caution": "Some of these results are doubtful; see the notes after them.", "structure": {"cell": {"a": 3.189, "c": 15.683}, "sites": [["Zr", "3a", 0, 0, 0], ["Mo", "3b", 0, 0, 0.5], ["C", "6c", 0, 0, 0.2449]], "relaxed_in": "r²SCAN", "starting_structure": "a calculated one from the Materials Project"}, "values": {"sites": {"Zr": {"Vzz_1e21_V_per_m2": 2.8, "asymmetry": 0.0, "isotope": "91Zr", "quadrupole_coupling_size_MHz": 11.9, "highest_NQR_line_MHz": 3.57}, "Mo": {"Vzz_1e21_V_per_m2": -7.59, "asymmetry": 0.0, "Vzz_axis": "along c", "isotope": "95Mo", "quadrupole_coupling_size_MHz": 4.04, "highest_NQR_line_MHz": 1.21}, "C": {"Vzz_1e21_V_per_m2": -0.41, "asymmetry": 0.0}}}, "ground_state": {"method": "r²SCAN", "program": "dft", "energy_above_hull_meV_per_atom": 103, "magnetic_order": "none"}, "notes_on_the_results": {"notes": ["By Löwdin's projections, Mo's d orbitals hold 4.87 electrons, and dxy + dx²−y² − (dxz + dyz)/2 − dz² is −0.19, with z along the axis of Vzz. These counts move charge from anions to cations, so they compare only between sites with like neighbours, and to about 0.03 electron. A positive imbalance makes Vzz more positive, but uneven p orbitals, which aren't counted, often outweigh it.", "At Zr and C, a coarser mesh of k-points may change the gradient by up to a quarter, or by 0.04 × 10²¹ V/m² where it is small.", "The remaining notes are on the crystal's structure and ground state.", "The crystal lies 103 meV per atom above another structure of this formula, one from our own calculations in space group P6_3/mmc."]}, "run_times": {"this_property": ["r²SCAN single point with electric field gradients (4 atoms, 23,328 k-points): 11 s on 16 vCPUs (AMD EPYC).", "r²SCAN single point with electric field gradients (4 atoms, 8,788 k-points): 16 s on 4 vCPUs (AMD EPYC).", "r²SCAN single point (4 atoms, 5,324 k-points): 13 s on 4 vCPUs (AMD EPYC).", "Together these used 4.9 vCPU-minutes."]}}